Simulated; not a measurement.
{"formula": "Ba2H3I", "space_group": "P-3m1", "property": "band gap", "method": {"name": "HSE06, without phonons or spin–orbit coupling, but for the values that name the coupling", "program": "dft", "known_error": "In our tests on 150 semiconductors to which it gave 1 to 4 eV, HSE06 missed the measured gap by 0.3 eV on average, and was up to about 1 eV too narrow in ionic ones."}, "notes": ["The change that spin–orbit coupling makes to the gap is from HSE06 made self-consistent with it."], "structure": {"cell": {"a": 4.511, "c": 8.094}, "sites": [["Ba", "2d", "1/3", "2/3", 0.184], ["H", "1a", 0, 0, 0], ["H", "2d", "1/3", "2/3", 0.8564], ["I", "1b", 0, 0, 0.5]], "relaxed_in": "r²SCAN", "starting_structure": "a calculated one from the Materials Project"}, "values": {"band_gap_eV": 3.15, "gap_type": "indirect", "valence_top_at": "A", "conduction_bottom_at": "L", "least_direct_gap_eV": 3.55, "least_direct_gap_at": "A", "band_gap_with_spin_orbit_eV": 3.15, "least_direct_gap_with_spin_orbit_eV": 3.52}, "ground_state": {"method": "r²SCAN", "program": "dft", "energy_above_hull_meV_per_atom": 0, "band_gap_eV": 2.75, "band_gap_with_spin_orbit_eV": 2.75, "magnetic_order": "none"}, "run_times": {"this_property": ["HSE06 single point with band energies, 2 runs (6 atoms): 7 s (36 k-points, bands at 2 k-points) and 11 s (75 k-points, bands at 5 k-points) on 16 vCPUs (AMD EPYC).", "HSE06+SOC single point with band energies (6 atoms, 36 k-points, bands at 2 k-points): 39 s on 16 vCPUs (AMD EPYC).", "Together these used 15 vCPU-minutes."]}}